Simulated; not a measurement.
{"formula": "SrFeF6", "space_group": "P-1", "property": "magnetic ordering temperature, exchange couplings and magnons", "method": {"name": "r²SCAN+U (U = 2.5 eV on Fe) fit to collinear orders' energies, with a classical Monte Carlo", "program": "The DFT code and UppASD 6.0.2", "known_error": "On oxides and fluorides with a U it was mostly too low, and came within a quarter of the measured ordering temperature for 7 of 9 in our first test but only 1 of 11 in a second, where it gave 0.1 to 2 times the measured one, and it was far too high for a ferromagnetic iodide."}, "notes": ["These values belong to the calculated collinear order, which may well not be the real one, and another order would have others.", "The couplings are from the energies of collinear orders, with the relaxed crystal held. 20 runs were made, in cells of up to 32 atoms. The k-meshes have 45 to 112 points.", "The model leaves out anisotropy, which can hold a collinear order against a small gain.", "The Curie–Weiss temperature is much rougher than an ordering temperature, and can have the wrong sign where couplings compete.", "A coupling's neighbours are the number of such pairs that an atom of its first site has, on average.", "With the same couplings, quantum spins S would have mean-field and Curie–Weiss temperatures (S + 1)/S times as large as these classical ones.", "With a U the couplings and magnons may still be too strong. Classical spins order too low, which can hide that in the temperature.", "The remaining notes are on the crystal's structure and ground state.", "In our tests on five chlorides and bromides, the gap in r²SCAN with a U was up to 1.5 eV too narrow. We have tested no fluoride, whose gap may be several eV too narrow.", "r²SCAN+U can choose the wrong magnetic order, or give one to a crystal that really has none."], "caution": "Some of these results are doubtful; see the notes after them.", "structure": {"cell": {"a": 4.496, "b": 4.64, "c": 5.033, "alpha": 98.95, "beta": 100.94, "gamma": 96.53}, "sites": [["Sr", "1a", 0, 0, 0], ["Fe", "1h", 0.5, 0.5, 0.5], ["F", "2i", 0.1837, 0.5812, 0.2473], ["F", "2i", 0.2516, 0.1957, 0.5422], ["F", "2i", 0.4163, 0.7575, 0.8063]], "relaxed_in": "r²SCAN+U (U = 2.5 eV on Fe)", "starting_structure": "a guess, made by putting other elements into a structure that a learned potential had relaxed, and scaling its cell"}, "values": {"curie_temperature_K": null, "mean_field_temperature_K": null, "curie_weiss_temperature_K": 6.5, "model_keeps_the_order": false, "magnon_bandwidth_meV": null, "mean_spins_with_what_they_induce_μB": {"Fe": 4.0}, "chief_couplings": [{"pair": "Fe–Fe", "distance_Å": 4.5, "neighbours": 2, "J_meV": -0.03}, {"pair": "Fe–Fe", "distance_Å": 4.64, "neighbours": 2, "J_meV": 0.03}, {"pair": "Fe–Fe", "distance_Å": 5.03, "neighbours": 2, "J_meV": -0.15}, {"pair": "Fe–Fe", "distance_Å": 6.08, "neighbours": 2, "J_meV": 0.78}, {"pair": "Fe–Fe", "distance_Å": 6.08, "neighbours": 2, "J_meV": 0.32}, {"pair": "Fe–Fe", "distance_Å": 6.29, "neighbours": 2, "J_meV": -0.1}]}, "ground_state": {"method": "r²SCAN+U", "program": "dft", "energy_above_hull_meV_per_atom": 0, "magnetic_order": "ferromagnetic", "kind_of_order_is_decided_in_this_method": false}, "notes_on_the_results": {"notes": ["They are fitted to E = −Σ J e·e over pairs of unit vectors, so a positive J favours parallel spins. There are 7 couplings, out to 6.8 Å, which take in those of longer bonds. Of the couplings, 1 is too small to tell from none, and taken as none. The fit has no separate term for one bond within that reach, at 6.82 Å, so its coupling is either missing or taken in by others. The fit misses the energies by 0.02 meV per spin, where those energies span 2.4 meV per spin. One of the orders lies 0.30 meV per spin below the calculated order.", "All of one atom's couplings add up to: Fe +1.68 meV.", "Cooled in UppASD, the model ends in a spiral with a period of about 9.2 Å, 0.41 meV per spin below this order. That gain is 32.7% of the cooled state's energy. In that state the Fe–Fe pairs at 5.03 Å that are parallel in this order have a mean cosine of −0.50, and the Fe–Fe pairs at 6.29 Å that are parallel in this order have a mean cosine of −0.79.", "In a classical Monte Carlo (UppASD) the cooled state orders at 5.9 K, against 9.6 K in mean field. Since that state isn't the collinear order that was calculated, neither of its temperatures is given as a value.", "The remaining notes are on the crystal's structure and ground state.", "The crystal's relaxation began in space group R-3 with 8 atoms in the primitive cell, and didn't keep that symmetry.", "The magnetic order is undecided, since the lowest states are too close to rank with confidence."]}, "run_times": {"this_property": ["r²SCAN+U single point, 20 runs (spin-polarised): from 9 s (16 atoms, 90 k-points) to 31 s (32 atoms, 54 k-points) on 16 vCPUs (AMD EPYC), summing to 5.4 min.", "UppASD, classical Heisenberg Monte Carlo temperature scan with the model's ground state (1 spin and 6 couplings per cell, supercells of some thousands of spins): 4.4 min on 16 vCPUs (AMD EPYC).", "Together these used 2.6 vCPU-hours."]}}